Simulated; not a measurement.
{"formula": "V6O11", "space_group": "P-1", "property": "Bader charges", "method": {"name": "r²SCAN+U (U = 1 eV on V), with Bader's analysis of the density", "program": "our DFT code", "known_error": "In our tests on over 100 crystals, our DFT code's and VASP's mean charges of an element differed by 0.01 e in the median, and by about 0.3 e at most, in perchlorates, where our DFT code's match a calculation with all the electrons."}, "notes": ["Sites are numbered by element in the order of the structure's list, and are given only where an element's atoms differ by 0.05 e or more.", "A Bader charge is not an oxidation state: in a salt it's usually smaller, and in an alloy it also counts how the atoms share the space.", "Our own script averages the atoms' charges, and gives any maximum of the density on a bond between two like atoms of a non-metal or metalloid to those atoms.", "The remaining notes are on the crystal's structure and ground state.", "In our tests on oxides, the gap in r²SCAN with a U missed measured ones by 0.5 eV on average, and was about as often too wide as too narrow.", "r²SCAN+U can choose the wrong magnetic order, or give one to a crystal that really has none."], "caution": "The crystal's structure or ground state is in some doubt; see the notes after the results.", "values": {"mean_charges_e": {"V": 2.13, "O": -1.16}, "charges_of_unlike_sites_e": {"V1": 2.16, "V2": 2.17, "V3": 2.05, "V4": 2.21, "V5": 2.02, "V6": 2.16, "O1": -1.22, "O2": -1.16, "O3": -1.16, "O4": -1.12, "O5": -1.24, "O6": -1.22, "O7": -1.1, "O8": -1.17, "O9": -1.15, "O10": -1.14, "O11": -1.1}, "mean_basin_volumes_Å3": {"V": 7.3, "O": 11.7}}, "structure": {"cell": {"a": 5.477, "b": 6.959, "c": 9.631, "alpha": 89.2, "beta": 80.3, "gamma": 72.09}, "sites": [["V", "2i", 0.1773, 0.2991, 0.0697], ["V", "2i", 0.1919, 0.7963, 0.0646], ["V", "2i", 0.241, 0.3537, 0.4125], ["V", "2i", 0.2378, 0.8563, 0.4219], ["V", "2i", 0.2902, 0.9393, 0.7633], ["V", "2i", 0.2996, 0.4245, 0.7482], ["O", "2i", 0.009, 0.5945, 0.1093], ["O", "2i", 0.0617, 0.9167, 0.2453], ["O", "2i", 0.0943, 0.1408, 0.471], ["O", "2i", 0.1247, 0.4819, 0.6095], ["O", "2i", 0.1839, 0.6995, 0.8567], ["O", "2i", 0.2049, 0.0472, 0.9715], ["O", "2i", 0.3369, 0.2385, 0.2101], ["O", "2i", 0.366, 0.5771, 0.3457], ["O", "2i", 0.4053, 0.8041, 0.5721], ["O", "2i", 0.4426, 0.1433, 0.705], ["O", "2i", 0.4812, 0.3209, 0.935]], "relaxed_in": "r²SCAN+U (U = 1 eV on V)", "starting_structure": "a calculated one from the Materials Project"}, "ground_state": {"method": "r²SCAN+U", "program": "our DFT code", "energy_above_hull_meV_per_atom": 0, "magnetic_order": "ferromagnetic"}, "notes_on_the_results": {"notes": ["The remaining notes are on the crystal's structure and ground state.", "Learned potentials relaxed some other structures of this formula and put them higher, and DFT didn't calculate them, so one may still be lower."]}, "run_times": {"this_property": ["Our DFT code, r²SCAN+U single point with Bader charges (34 atoms, 144 k-points, spin-polarised): 2.0 min on 16 vCPUs (AMD EPYC)."]}}